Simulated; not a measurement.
{"fragment": "HCOOH", "formula": "CH2O2", "covered_by": "CO*, 10 in the cell, or 9.0 a nm²", "face": "Mo(321)", "about": "Part of a network of reactions for the thermal atomic layer deposition of Mo on itself. The slab was cut from the crystal at rev-vdW-DF2's lattice (a = 3.149 Å), and is 8.2 Å thick, with its lowest 45% of atoms held. It has narrow (110) terraces, between close-packed steps. In rev-vdW-DF2's tests of this slab with Cl, CO and an adatom, a finer k-mesh than the energies' moved an energy of adsorption by up to 0.02 eV (0.9%), a wider cell (where the site was the same) by 0.010 eV (0.5%), and more held layers by 0.007 eV (0.4%), where the percentages are of those energies' mean size.", "method": "Plane-wave PAW DFT in our DFT code. rev-vdW-DF2 made the structures and vibrations, from starts that learned potentials proposed, and r²SCAN+rVV10, optB88-vdW and RPBE are single points on those structures. optB88-vdW is close kin to rev-vdW-DF2, so their agreement shows little. RPBE has no dispersion, so it binds large fragments too weakly, to the slab and to each other. A star marks what is adsorbed. Energies are electronic, with no zero-point energy unless they say so. PET-MAD ran with D3 dispersion. The slab is Mo66, with its lowest 30 atoms held, in a cell of 1.11 nm² by 25 Å, with a dipole correction. Its k-mesh is 2×2 shifted for structures and 3×3 for energies, which are extrapolated from a Gaussian smearing of 0.2 eV. Each energy had a search for lower electronic states. rev-vdW-DF2's also tested for a magnet, and the other methods have spin only where it found one. In a bond or a structure the slab's atoms are marked (s) and the layer's (l), and z is from the slab's highest atom under the layer alone. Atoms count as bonded within 1.22 times the sum of their covalent radii plus 0.1 Å, and hollows of different stacking aren't told apart. Wavenumbers are with the slab held still, so by the reduced mass the stretch of a bond to one of its atoms is too low, by up to about half where that atom is much the lighter. The layer is held still too, so the stretch of a heavy atom's bond to one of its light atoms can be several times too low. The layer's copies are spectators, and whatever the equation names is added to them. Every structure has that same count, which stay whole on the slab but are arranged anew, and its energy is taken against the layer alone, as its own search arranged it, which needn't be the lowest way. What is added can squeeze the spectators into the rest of a small cell, which can cost more than on a wide face at this coverage. Only a metal atom that is added, bare or in a complex, may bond to spectators, and not if one of its ligands is their like. Any other bond to one counts as another species, and so as another step. Whether such a layer would form, or last at a process's temperature, isn't tested here.", "the_layer_alone_in_rev-vdW-DF2": {"copies_by_their_bonds": {"C to 4 Mo; O to 1 Mo": 3, "C to 3 Mo; O to 2 Mo": 2, "C to 1 Mo": 2, "C to 2 Mo; O to 1 Mo": 1, "C to 3 Mo": 1, "C to 3 Mo; O to 1 Mo": 1}}, "known_errors": ["Against 9 binding energies of H, O and small molecules on Ru, Rh and Ir, derived from measurements, the mean absolute error was 0.33 eV (29% of the mean size) in rev-vdW-DF2, 0.49 (43%) in r²SCAN+rVV10, 0.33 (29%) in optB88-vdW and 0.29 (25%) in RPBE. In rev-vdW-DF2, all of them were too strong. RPBE's error is mostly that of NH₃ and two alkanes, which it binds too weakly or not at all. In rev-vdW-DF2, 7 differences between them of over 0.2 eV (0.61 on average) were 25% off, and 100% had the right sign. So rev-vdW-DF2 missed our pass mark (0.2 eV and 25%, with differences under 50% off and 85% right in sign). Trends between faces are barely tested. No measured case had a halogen, a precursor or a large ligand, or was on Mo or a compound.", "That check is of clean faces. Among spectators only two values were checked, water's binding among O on Ru and CO's barrier to burning among O on Rh (with 0.44 of a layer, against the measured 0.5), and the mean absolute error was 0.18 eV (20% of the mean size) in rev-vdW-DF2, 0.33 (37%) in r²SCAN+rVV10, 0.18 (21%) in optB88-vdW and 0.27 (30%) in RPBE. These are too few for a pass.", "A lower arrangement may exist. A fragment that is no step's reactant has seldom had such a start.", "Of 161 random states and tops on covered faces, a search twice as long from another seed found one lower by over 0.1 eV for 29 (18%), by 1.12 eV at most, and only a higher one for 25. It found one for 1 of the 2 that had none.", "In 14 random cases with no spin in the narrower cells, VASP's r²SCAN+rVV10 gave the saddles' heights over their two ends within 0.008 eV of this program's on average (1.0% of their mean size), and 0.04 eV at worst."], "search": "The learned potential PET-MAD relaxed 68 starts, and then 64 changes to the lowest. Some were set aside, as it broke up (2 starts). Another learned potential relaxed the lowest again. DFT relaxed 6 of the proposed structures. The given state is from one that was taken from the path of a step.", "reaction": "HCOOH(g) → HCOOH*", "its_energy_eV": {"covered": {"rev-vdW-DF2": -1.29, "r²SCAN+rVV10": -1.38, "optB88-vdW": -1.23, "RPBE": -0.03, "range": "1.35 eV, 137% of their mean size (0.15 eV without RPBE)", "signs": "too near zero to tell"}, "clean": {"rev-vdW-DF2": -1.76, "r²SCAN+rVV10": -2.05, "optB88-vdW": -1.76, "RPBE": -1.07}}, "rise_from_the_clean_face_eV": {"rev-vdW-DF2": 0.47, "r²SCAN+rVV10": 0.67, "optB88-vdW": 0.53, "RPBE": 1.04, "range": "0.57 eV, 84% of their mean size (0.20 eV without RPBE)", "signs": "agree"}, "in_rev-vdW-DF2": {"bonded": "O to 2 Mo", "bonded_on_the_clean_face": "O to 1 Mo (×2); C to 2 Mo", "bonds_to_the_slab_Å": {"O1–Mo(s)": [2.14, 2.41]}, "own_bonds_Å": {"O1–C2": 1.26, "C2–H3": 1.1, "C2–O4": 1.28, "O4–H5": 1.05}, "bader_charge_e": 0.03, "bader_charges_e": {"O1": -1.2, "C2": 1.58, "H3": 0.14, "O4": -1.12, "H5": 0.64}, "work_function_eV": {"the_layer_alone": 5.98, "with_it": 5.4}, "wavenumbers_cm-1": "71 120 164 179 287 326 687 934 1051 1248 1332 1360 1522 2266 3047", "to_the_nearest_spectators_Å": ["H5–O(l) 1.50", "C2–O(l) 2.81", "O1–C(l) 3.08"], "structure_Å": "O1 0.00 0.00 1.61; C2 0.68 0.48 2.57; H3 0.15 0.93 3.41; O4 1.96 0.49 2.67; H5 2.55 0.13 1.88; Mo(s) -1.49 1.09 0.07; Mo(s) 0.14 -0.96 -0.30; O(l) 3.55 -0.36 0.87; O(l) -0.54 2.60 1.20; C(l) -2.50 -1.75 1.17"}, "notes_on_the_results": {"doubts": ["HCOOH*, with the layer, moves an atom of the slab by about 0.76 Å, so it doesn't simply lie on the face as that was cut."]}, "run_times": ["a search for a fragment's layers with the learned potential PET-MAD (110 atoms): 4,876 s on 16 vCPUs (AMD EPYC).", "anneals by molecular dynamics, and relaxations with a learned potential, and not DFT (86 atoms): 76 s on one shared H100.", "relaxations with a learned potential, and not DFT, 2 runs (86 to 91 atoms): 1 to 3 s each on one shared H100.", "rev-vdW-DF2 relaxation of a slab in our DFT code, 11 runs (86 to 91 atoms): 109 to 608 s each on 16 vCPUs (AMD EPYC, Intel Xeon).", "rev-vdW-DF2 single point on a slab in our DFT code, with a search for lower electronic states, 3 runs (86 to 91 atoms): 34 to 448 s each on 16 vCPUs (AMD EPYC).", "a search for a fragment's poses with the learned potential PET-MAD (71 atoms): 361 s on 16 vCPUs (Intel Xeon).", "a search for a fragment's poses among spectators with the learned potential PET-MAD (91 atoms): 726 s on 16 vCPUs (AMD EPYC).", "r²SCAN+rVV10 single point on a slab in our DFT code, with a search for lower electronic states, 2 runs (86 to 91 atoms): 143 to 206 s each on 16 vCPUs (AMD EPYC).", "optB88-vdW single point on a slab in our DFT code, with a search for lower electronic states, 2 runs (86 to 91 atoms): 91 to 105 s each on 16 vCPUs (AMD EPYC, Intel Xeon).", "RPBE single point on a slab in our DFT code, with a search for lower electronic states, 2 runs (86 to 91 atoms): 72 to 85 s each on 16 vCPUs (AMD EPYC, Intel Xeon).", "rev-vdW-DF2 force constants of an adsorbate by finite differences in our DFT code (91 atoms): 448 s on 16 vCPUs (AMD EPYC)."]}